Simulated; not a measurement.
{"formula": "K3Ac3PaS8", "space_group": "R-3m", "property": "orbital make-up of the electronic states", "method": {"name": "r²SCAN+rVV10, with Löwdin's projections of the states", "program": "our DFT code", "known_error": "In our tests on 61 crystals, our DFT code and VASP agreed within 0.05 eV on a centre and 1 point on a share nine times in ten, but another choice of orbitals often changes a share by 10 to 60% of itself, and typically moves a centre by 0.1 eV, or by 0.3 for an early metal's d and 0.7 for a metal's p."}, "notes": ["Our DFT code projects the states on free atoms' orbitals, made orthogonal by Löwdin's method, and our own script averages over energy, so counts and shares are approximate.", "A shell's centre is the mean energy of the middle 80% of its filled states, over all its element's atoms, and its marks are the means around their 10% and 90% points. Its count includes its share of the bonds, so a formally empty shell has one too.", "Energies are from the valence-band top, and states are counted down to −12 eV, or −17 for K 3p, Ac 6d, Pa 6d and S 3p. A shell may have gaps between its marks, so its centre is a mean and needn't be a level. Weight in a distant band can pull a mark far out, and the centre too.", "In reality the 5f states of Pa are much changed by spin–orbit coupling and by correlation, which are left out, so their figures are only a rough guide.", "The shares of the highest filled and the lowest empty state are means over any states that are degenerate with them. Those within 0.3 eV can differ, since a flatter band nearby can outweigh that state.", "The rest of the states lies in shells that aren't named, such as most elements' outer s, or in no orbital, as between the atoms. Most metals' empty p shells aren't projected on, so their neighbours' counts and shares take in part of that weight.", "The d shells of Ac and Pa are wide enough to take in part of the neighbours' states, so their weight in the filled states can be too high.", "The f shell of Ac is empty in the free atom, so its count is mixed in from other states, and its weight in the filled states depends much on the projection.", "The remaining notes are on the crystal's structure and ground state.", "Few compounds of Pa have been made, so a missing competing phase is likelier than usual.", "A partly filled 5f shell has several states in r²SCAN, and a calculation can end in one that is up to 0.1 eV per atom above the lowest, with another gap and another ranking of the magnetic orders.", "r²SCAN puts the filled 5f levels of protactinium too high and the empty ones too low, so the real gap may be much wider than r²SCAN's.", "With spin–orbit coupling a gap in r²SCAN+rVV10 is usually too narrow, so it needn't be nearer the real one than the gap without.", "r²SCAN+rVV10 can choose the wrong magnetic order, or give one to a crystal that really has none."], "caution": "The crystal's structure or ground state is in some doubt; see the notes after the results.", "values": {"filled_shells": {"K 3p": {"electrons_per_atom": 6.0, "centre_eV": -14.66, "lower_mark_eV": -14.7, "upper_mark_eV": -14.5}, "Ac 6d": {"electrons_per_atom": 1.7, "centre_eV": null, "lower_mark_eV": null, "upper_mark_eV": -2.9}, "Ac 5f": {"electrons_per_atom": 0.4, "centre_eV": -3.04, "lower_mark_eV": -4.1, "upper_mark_eV": -2.5}, "Pa 6d": {"electrons_per_atom": 2.4, "centre_eV": null, "lower_mark_eV": null, "upper_mark_eV": -3.3}, "Pa 5f": {"electrons_per_atom": 1.8, "centre_eV": -1.24, "lower_mark_eV": -3.2, "upper_mark_eV": 0.0}, "S 3p": {"electrons_per_atom": 4.7, "centre_eV": -3.29, "lower_mark_eV": -4.3, "upper_mark_eV": -2.6}}, "shares_within_0.3_eV_of_the_valence_band_top_percent": {"Pa 5f": 97, "Ac 6d": 2, "S 3p": 1, "the rest": 1}, "shares_within_0.3_eV_of_the_conduction_band_bottom_percent": {"Pa 5f": 51, "Ac 6d": 29, "S 3p": 6, "Pa 6d": 6, "Ac 5f": 2, "the rest": 6}, "shares_of_the_highest_filled_state_percent": {"Pa 5f": 99}, "shares_of_the_lowest_empty_state_percent": {"Ac 6d": 53, "Pa 6d": 24, "S 3p": 11, "the rest": 12}, "other_spins_edge_below_the_valence_band_top_eV": 2.4, "other_spins_edge_above_the_conduction_band_bottom_eV": 0.08, "top_and_bottom_have_opposite_spins": false}, "structure": {"cell": {"a": 8.699, "c": 21.904}, "sites": [["K", "9d", 0.5, 0, 0.5], ["Ac", "9e", 0.5, 0, 0], ["Pa", "3a", 0, 0, 0], ["S", "6c", 0, 0, 0.2605], ["S", "18h", 0.1546, 0.8454, 0.068]], "relaxed_in": "r²SCAN+rVV10", "starting_structure": "a calculated one from the Alexandria database"}, "ground_state": {"method": "r²SCAN+rVV10", "program": "our DFT code", "energy_above_hull_meV_per_atom": 50, "magnetic_order": "ferromagnetic", "kind_of_order_is_decided_in_this_method": false}, "notes_on_the_results": {"notes": ["Part of Ac 6d lies far down, among the s bands, which pull its lower mark down to −13.2 eV, and can pull its centre too, which comes out at −5.12 eV, so neither is given as a value.", "Part of Pa 6d lies far down, among the s bands, which pull its lower mark down to −13.2 eV, and can pull its centre too, which comes out at −5.38 eV, so neither is given as a value.", "The highest energy at which K 3p holds most of the states is −14.57 eV, and the next band begins 1.00 eV above that.", "The remaining notes are on the crystal's structure and ground state.", "The ground state's moments on protactinium are the spins alone, without the orbital moments that spin–orbit coupling brings. The real moments on protactinium, and their order, may be quite different, or they may vanish.", "The magnetic order is undecided, since the lowest states are too close to rank with confidence. The spins lie 8.7 Å or more apart and hardly couple, so they would be paramagnetic at all but the lowest temperatures.", "The gap depends on the order: in r²SCAN+rVV10 and on the same k-points, another state, with opposed spins and no net moment, has a gap that is 0.06 eV wider."]}, "run_times": {"this_property": ["Our DFT code, r²SCAN+rVV10 single point with density of states (15 atoms, 4×4×4 k-mesh, 8×8×8 k-mesh for the density of states, spin-polarised): 80 s on 16 vCPUs (Intel Xeon)."]}}